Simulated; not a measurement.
{"formula": "Y5Si2Te2", "space_group": "Cmce", "property": "plasma frequency and Fermi velocity", "method": {"name": "r²SCAN+rVV10", "program": "The DFT code and BoltzTraP2 26.3.1", "known_error": "In our tests on 28 metals, its plasma frequencies missed the measured ones by 13% in the median and were mostly too high, most of all in the magnets Fe and FeSn, at 1.7 and 2.6 times the measured."}, "notes": ["BoltzTraP2 interpolated the bands from 538 irreducible k-points. The sums over the Fermi surface are at 300 K, without spin–orbit coupling. The plasma frequency is Drude's, unscreened. All electrons are taken to have one mean free path λ, which isn't calculated. Correlations that make electrons heavier are left out.", "These are the figures of the magnetic order that is given, and can change much with that order.", "The remaining notes are on the crystal's structure and ground state.", "r²SCAN+rVV10 can give a metal moments that are too large, or that the real one lacks, and can choose the wrong order."], "structure": {"cell": {"a": 15.144, "b": 7.802, "c": 7.782}, "sites": [["Y", "4a", 0, 0, 0], ["Y", "16g", 0.1244, 0.1651, 0.3337], ["Si", "8f", 0, 0.1319, 0.6309], ["Te", "8d", 0.206, 0, 0]], "relaxed_in": "r²SCAN+rVV10", "starting_structure": "a calculated one from the Alexandria database"}, "values": {"plasma_frequency_eV": 2.05, "rms_fermi_velocity_1e5_m_per_s": 2.63, "resistivity_times_mean_free_path_1e-16_ohm_m2": 33.3, "lowest_plasma_frequency_eV": 1.82, "highest_plasma_frequency_eV": 2.23, "resistivity_times_mean_free_path_along_best_axis_1e-16_ohm_m2": 29.4, "resistivity_times_mean_free_path_along_worst_axis_1e-16_ohm_m2": 40.1, "spin_polarisation_of_current_percent": 2}, "ground_state": {"method": "r²SCAN+rVV10", "program": "dft", "energy_above_hull_meV_per_atom": 38, "magnetic_order": "ferromagnetic"}, "notes_on_the_results": {"notes": ["The plasma frequency is 2.23 eV along b, 2.08 along c and 1.82 along a, with a root mean square of 2.05.", "The resistivity times λ is 29.4 × 10⁻¹⁶ Ω m² along b, 32.0 along c and 40.1 along a, with a harmonic mean of 33.3.", "The mean plasma frequency is 1.47 eV for the majority spin and 1.44 eV for the minority spin, which add in squares. In these sums the two spins have 0.26 and 0.33 states per eV and atom, with root-mean-square velocities of 2.83 and 2.46 × 10⁵ m/s. With one relaxation time, the current's spin polarisation is 2%, in favour of the majority spin."]}, "run_times": {"this_property": ["r²SCAN+rVV10 single point with band energies, 7 runs (18 atoms, 240 k-points, spin-polarised): from 47 s (bands at 39 k-points) to 2.0 min (bands at 538 k-points) on 16 vCPUs (AMD EPYC), summing to 9.3 min.", "BoltzTraP2, band interpolation and Boltzmann transport, 4 runs (18 atoms): from 3 s (18 bands, 39 irreducible k-points) to 8 s (19 bands, 538 irreducible k-points) on 4 vCPUs (AMD EPYC), summing to 18 s.", "Together these used 2.5 vCPU-hours."]}}